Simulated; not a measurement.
{"step": "TiBr* + H* → Ti* + HBr*", "face": "TiN(100)", "about": "Part of a network of reactions for the thermal atomic layer deposition of TiN on itself. The slab was cut from the crystal at rev-vdW-DF2's lattice (a = 4.230 Å), and is 6.4 Å thick, with its lowest 50% of atoms held and N and Ti outermost. In rev-vdW-DF2 it had the lowest surface energy of 6 endings with the film's own formula, of 6 low-index faces that aren't polar, each in its smallest cell. In rev-vdW-DF2's tests of this slab with Cl, CO and an adatom, a finer k-mesh than the energies' moved an energy of adsorption by up to 0.03 eV (1.4%), a wider cell (where the site was the same) by 0.010 eV (0.5%), and more held layers by 0.12 eV (6.2%), where the percentages are of those energies' mean size. Its low work function can bring the program's warning of density in the vacuum, but 7.5 Å more vacuum moved the energies of NH₃, NH₂ and Br by under 0.001 eV (0.1% of their binding). Vibrations are taken on a rigid slab, so by the reduced mass the stretch of a bond to one of its N, other than H's, can be a quarter or more too low.", "method": "Plane-wave PAW DFT in our DFT code. rev-vdW-DF2 made the structures and vibrations, from starts that learned potentials proposed, and r²SCAN+rVV10, optB88-vdW and RPBE are single points on those structures. optB88-vdW is close kin to rev-vdW-DF2, so their agreement shows little, and RPBE has no dispersion, so it binds large fragments too weakly. A star marks what is adsorbed. Each fragment is alone in its cell on a clean face, where a film that grows is crowded and rough. Energies are electronic, with no zero-point energy unless they say so. The slab is Ti48N48, with its lowest 48 atoms held, in a cell of 1.07 nm² by 22.5 Å, with a dipole correction. Its k-mesh is 2×2 shifted for structures and 3×3 for energies, which are extrapolated from a Gaussian smearing of 0.2 eV. Each energy had a search for lower electronic states. rev-vdW-DF2's also tested for a magnet, and the other methods have spin only where it found one. Wavenumbers are with the slab held still, so by the reduced mass the stretch of a bond to one of its atoms is too low, by up to about half where that atom is much the lighter. Reactants and products are each at their lowest found, and apart, from runs that aren't among those timed here. Atoms count as bonded within 1.22 times the sum of their covalent radii plus 0.1 Å, and hollows of different stacking aren't told apart.", "search": "The learned potential PET-MAD began 36 scans and 80 guesses with the bonds half made, and refined the lowest. DFT tried 1 of the lowest paths, and a lower one may exist. Moves between sites and conformers are taken to be faster than the step. One calculator jumped between all these structures, which is the likely cause of any warning on its trajectory's energy.", "known_errors": ["Against 15 barriers of small molecules on Ru, Rh, Ir and NiAl, derived from measurements (three are those of functionals that match molecular beams, one of them RPBE), the mean absolute error was 0.41 eV (46% of the mean size) in rev-vdW-DF2, 0.50 (55%) in r²SCAN+rVV10, 0.35 (39%) in optB88-vdW and 0.16 (18%) in RPBE. On average rev-vdW-DF2 put the 7 from the gas 0.56 eV (77%) too low, the 5 splittings on the surface 0.29 eV (31%) too low and the 3 recombinations 0.28 eV (22%) too high. In rev-vdW-DF2, 29 differences between them of over 0.2 eV (0.87 on average) were 58% off, and 86% had the right sign. So rev-vdW-DF2 missed our pass mark (0.2 eV and 25%, with differences under 50% off and 85% right in sign). RPBE met it. Trends between faces are barely tested. No measured case had a halogen, a precursor or a large ligand, or was on Mo or a silicide.", "In all 26 whole reactions that were checked against tabulated enthalpies (of metal halides, carbonyls and RuO₄), all four methods put the way from the gaseous precursor to the film too far uphill, by a mean 1.6 to 1.9 eV a molecule (47% to 57% of the mean size). Their spread doesn't show this error, and how it's shared among the steps is unknown.", "A random 162 steps were searched again on PET-MAD alone, about three times as hard and from another seed. In rev-vdW-DF2 its top was over 0.1 eV lower (about 14% of a typical barrier) in 24, and that much higher in 11. Only 10 of the lower ones were converged saddles that lead to the products, and those were at most 0.5 eV lower.", "As a test of the program alone, VASP made r²SCAN+rVV10 single points on the same structures for 1099 steps of smaller fragments without spin. Its barriers differed from our DFT code's by a mean 0.004 eV (0.6% of their mean size), and by at most 0.03."], "outcome": "On the lowest proposed path DFT found no saddle, and its products relaxed straight back to the reactants. The path may rise further, so the barrier is a lower bound for it. The top is no stationary point: DFT relaxed it with its reacting coordinates held where PET-MAD's path was highest, and with springs on any other bond within the adsorbate that was about to part.", "top_above_the_reactants_eV": {"rev-vdW-DF2": 2.03, "r²SCAN+rVV10": 2.6, "optB88-vdW": 2.18, "RPBE": 2.15, "range": "0.57 eV, 25% of their mean size (0.57 eV without RPBE)"}, "rates": {"about": "By transition-state theory, at kT/h over the highest in free energy of the top and the two sides, with no tunnelling, diffusion or count of equivalent paths. Where two fragments meet, a constant is per site, and is to be multiplied by both coverages. The adsorbate's atoms vibrate harmonically on a rigid slab, with imaginary modes and those under 50 cm⁻¹ raised to that, which understates the entropy of what is loosely bound.", "°C": [200, 300, 400], "forward": {"rev-vdW-DF2_zero_point_change_to_the_top_eV": 0.01, "rev-vdW-DF2_prefactor_over_the_top_at_300_°C_per_s": "1.8e+12", "log10_rate_constant_per_s": {"rev-vdW-DF2": [-9.5, -5.7, -3.0], "r²SCAN+rVV10": [-15.5, -10.6, -7.2], "optB88-vdW": [-11.1, -7.0, -4.1], "RPBE": [-10.8, -6.7, -3.9], "range": [6.0, 4.9, 4.2], "range_without_RPBE": [6.0, 4.9, 4.2]}}}, "in_rev-vdW-DF2": {"apart": {"TiBr*": "Ti to 1 N and 4 Ti; Br to 1 Ti", "H*": "H to 1 Ti", "Ti*": "Ti to 2 N and 2 Ti"}, "along_the_path": {"before": {"eV_against_the_top_on_the_structures_mesh": -1.58, "parting_Ti1–Br2_Å": 2.55, "forming_Br2–H3_Å": 2.7, "bonded": "Ti to 2 N and 2 Ti; Br to 1 Ti; H to 1 N"}, "top": {"eV_against_the_top_on_the_structures_mesh": 0.0, "parting_Ti1–Br2_Å": 4.55, "forming_Br2–H3_Å": 1.48, "bonded": "Ti to 2 N and 2 Ti"}}, "at_the_top": {"bonds_to_the_slab_Å": {"Ti1–N(s)": [2.02, 2.02], "Ti1–Ti(s)": [2.44, 2.44]}, "own_bonds_Å": {"Br2–H3": 1.48}, "bader_charge_e": 0.63, "bader_charges_e": {"Ti1": 0.79, "Br2": -0.4, "H3": 0.24}, "work_function_eV": {"clean": 3.17, "with_it": 3.41}, "d_band_centre_of_the_bonded_atoms_when_clean_eV": 0.79, "largest_move_of_a_slab_atom_Å": 0.21, "wavenumbers_cm-1": "53i 46i 51 160 202 307 421 458 1737", "structure_Å": "Ti1 0.00 0.00 1.60; Br2 1.69 3.99 3.00; H3 2.18 3.83 1.62; Ti(s) 1.42 -0.94 -0.15; Ti(s) -1.42 0.95 -0.15; N(s) 0.78 1.17 0.14; N(s) -0.78 -1.17 0.15"}}, "notes": ["HBr* has no energy, as it relaxed to Br* + H*."], "doubts": ["Some of these results are doubtful; see the notes after them."], "notes_on_the_results": {"doubts": ["No minimum was found for HBr on this face, so the barrier leaves out the products. With HBr as a gas they lie 2.52 eV above the reactants in rev-vdW-DF2, and 0.49 eV above this top, so freeing it takes at least that much more."]}, "run_times": ["a search for a fragment's poses with the learned potential PET-MAD (98 atoms): 154 s on 16 vCPUs (AMD EPYC).", "a search for a step's saddles with the learned potential PET-MAD (99 atoms): 2,975 s on 16 vCPUs (Intel Xeon).", "rev-vdW-DF2 search for a saddle and its ends in our DFT code, with the learned potential PET-MAD choosing the steps (99 atoms): 697 s on 16 vCPUs (AMD EPYC).", "rev-vdW-DF2 relaxation of a slab in our DFT code (96 atoms): 72 s on 16 vCPUs (Intel Xeon).", "rev-vdW-DF2 single point on a slab in our DFT code, with a search for lower electronic states, 3 runs (96 to 99 atoms): 50 to 363 s each on 16 vCPUs (AMD EPYC, Intel Xeon).", "r²SCAN+rVV10 single point on a slab in our DFT code, with a search for lower electronic states, 2 runs (96 to 99 atoms): 131 to 271 s each on 16 vCPUs (AMD EPYC).", "optB88-vdW single point on a slab in our DFT code, with a search for lower electronic states, 2 runs (96 to 99 atoms): 61 to 105 s each on 16 vCPUs (AMD EPYC, Intel Xeon).", "RPBE single point on a slab in our DFT code, with a search for lower electronic states, 2 runs (96 to 99 atoms): 33 to 47 s each on 16 vCPUs (AMD EPYC, Intel Xeon).", "rev-vdW-DF2 force constants of an adsorbate by finite differences in our DFT code (99 atoms): 237 s on 16 vCPUs (AMD EPYC)."]}